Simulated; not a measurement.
{"title": "Si₂H₆(g) → SiH₃* + SiH₃*, at the two atoms of one dimer (bare Si and bare Si) on otherwise H-covered Si(001)-2×1, with one Ga atom just under the site", "sort": "dissociative adsorption", "process": "epitaxy on Si from the vapour, or its doping, pretreatment or contamination", "equation": "Si₂H₆(g) → SiH₃* + SiH₃*", "surface": "H-covered Si(001)-2×1, with one Ga atom just under the site: rows of dimers, eight to a cell. Each dangling bond bears H, except at the reacting site. The site is the two atoms of one dimer (Si and Si), which are bare. What it costs to uncover a site isn't counted. In the equation, * marks a group on the surface.", "molecules": ["disilane"], "series": [{"series": "dissociative adsorption, as a guest atom changes (reaction: Si₂H₆(g) → SiH₃* + SiH₃*; crystal: Si; face: (001)-2×1; cover of the other sites: H; at the two atoms of one dimer (bare Si and bare Si))", "what_changes": "a guest atom", "here": "with one Ga atom just under the site"}, {"series": "dissociative adsorption, as the reaction changes (crystal: Si; face: (001)-2×1; cover of the other sites: H; a guest atom: with one Ga atom just under the site; at the two atoms of one dimer (bare Si and bare Si))", "what_changes": "the reaction", "here": "Si₂H₆(g) → SiH₃* + SiH₃*"}], "method": {"slab": "The slab has 7 atomic layers, and was built at the bulk's r²SCAN+rVV10 lattice constants. Its lowest two layers are held, as is the underside's ending of H. The top's reconstruction and cover were chosen, and weren't tested against others. For this record DFT relaxed all but the 64 held atoms of the slab's 158 (GaSi₁₁₁H₄₆), in a periodic cell of 15.37 by 15.37 Å at 90° (2.36 nm²) that is 27.5 Å high.", "dft": "Plane-wave PAW DFT in our DFT code, with a cutoff of 510 eV (around which the plane waves fade out), the single k-point (0.25, 0.25), Gaussian smearing of 0.02 eV and a dipole correction. Each gas is one molecule in a box, at the same cutoff. Structures were converged on r²SCAN+rVV10's own forces, to 0.03 eV/Å unless a doubt says otherwise, by our optimiser, in which a learned potential only chooses the next point. Each energy is then a single point with a search for lower electronic states, magnetic ones included. The values in HSE06-D3(BJ), rev-vdW-DF2 and RPBE are such single points on r²SCAN+rVV10's structures, and not those methods' own minima or saddles. RPBE has no dispersion term, so can put a state that dispersion binds, as it does a large adsorbed molecule, far too high.", "search": "Paths were searched with the potential PET-MAD (PET-MAD-S 1.6, learned from r²SCAN without spin), with D3(BJ) added. From 2 choices of reacting atoms it relaxed 106 poses with the bonds half made, tried to climb from 15 of them to saddles, and drove the bonds from 10 other starts, and found 12 paths, repeats included. 4 of the lowest paths were then tried in DFT. The record gives one that runs downhill from the gas if there is one, and otherwise the lowest, preferring those without side reactions. Each saddle has a negative curvature in DFT, and was followed down on both sides. A lower path, or another reaction altogether, may exist. Any barrier between the gas and the path's start wasn't searched for in DFT.", "zero_point_terms": "They are harmonic, from the vibrations of 14 atoms at and around the reacting bonds, with all the others held. Each is for r²SCAN+rVV10's own states, and needn't suit a method whose value is between others."}, "known_errors": ["This sort of step missed our check against measurements. Against 3 measured activation energies of hydrides' and HCl's sticking on Si(001) and Ge(001), with zero-point terms added and the lowest of our mechanisms for each, r²SCAN+rVV10 was off by 0.33 eV on average (98% of their mean size), and too low in each. On the same structures the error was 0.26 eV (77%) in HSE06-D3(BJ), 0.21 eV (62%) in rev-vdW-DF2, 0.19 eV (57%) in RPBE. An apparent activation energy of sticking is only a rough measure of the saddle's energy from the gas.", "In 94 random steps of this kind, a second search with two to four times the tries found a path more than 0.1 eV lower, or one with no barrier, in 6, where barriers averaged 1.0 eV. Six slower ones hadn't ended, and neither search can find a mechanism that wasn't among its routes.", "On our structures, mostly of non-metals, VASP's single points repeated 133 of r²SCAN+rVV10's barriers to 0.008 eV on average (1% of their mean size), and 159 reaction energies to 0.012 eV (1%). A finer k-mesh moved such values by under 0.01 eV on average (under 1%), and by 0.17 eV at most.", "Energies are electronic ones, extrapolated to no smearing, with no zero-point, thermal or entropy terms and no spin–orbit coupling. They hold for this slab and coverage, and the slab's size wasn't varied for this case."], "reacting_bonds": {"site_and_mechanism": "SiH₃ goes to a surface Si atom and SiH₃ to the other", "bonds_to_form": ["Si159–Si11", "Si160–Si12"], "bonds_to_break": ["Si159–Si160"]}, "outcome": "One saddle was found on the path.", "values": [{"quantity": "barrier", "definition": "The energy of the saddle less that of the adsorbed complex. The path itself starts 0.05 eV above the latter, and no barrier between those two was calculated.", "eV": {"r²SCAN+rVV10": 0.49, "HSE06-D3(BJ)": 0.55, "rev-vdW-DF2": 0.48, "RPBE": 0.39}, "agreement": "The slab's 3 methods with dispersion span 0.07 eV, or 14% of r²SCAN+rVV10's value.", "zero_point_term_to_add_eV": {"r²SCAN+rVV10": -0.06}}, {"quantity": "saddle's energy from the gas", "definition": "The energy of the saddle less that of the reactants apart. It's negative where the saddle lies below the gas's level.", "eV": {"r²SCAN+rVV10": 0.04, "HSE06-D3(BJ)": -0.08, "rev-vdW-DF2": 0.05, "RPBE": 0.71}, "agreement": "The slab's 3 methods with dispersion disagree on the sign, and span 0.13 eV. RPBE, without dispersion, has the same sign as r²SCAN+rVV10.", "zero_point_term_to_add_eV": {"r²SCAN+rVV10": -0.04}}, {"quantity": "reverse barrier", "definition": "The energy of the saddle less that of the path's end.", "eV": {"r²SCAN+rVV10": 1.96, "HSE06-D3(BJ)": 1.96, "rev-vdW-DF2": 1.95, "RPBE": 2.02}, "agreement": "The slab's 3 methods with dispersion span 0.01 eV, or 1% of r²SCAN+rVV10's value.", "zero_point_term_to_add_eV": {"r²SCAN+rVV10": -0.07}}, {"quantity": "largest rise", "definition": "Each method's own largest rise from one state to a later one, between the reactants and the products, among the states that it calculated. In r²SCAN+rVV10 it's from the adsorbed complex to the saddle.", "eV": {"r²SCAN+rVV10": 0.49, "HSE06-D3(BJ)": 0.55, "rev-vdW-DF2": 0.48, "RPBE": 0.71}, "agreement": "The slab's 3 methods with dispersion span 0.07 eV, or 14% of r²SCAN+rVV10's value.", "zero_point_term_to_add_eV": {"r²SCAN+rVV10": -0.06}}, {"quantity": "adsorption energy", "definition": "The energy of the adsorbed complex less that of the reactants apart. It's negative where the gas binds, before it reacts. Only places near the reacting sites were searched.", "eV": {"r²SCAN+rVV10": -0.46, "HSE06-D3(BJ)": -0.64, "rev-vdW-DF2": -0.43, "RPBE": 0.31}, "agreement": "The slab's 3 methods with dispersion agree on the sign, and span 0.21 eV, or 46% of r²SCAN+rVV10's value. RPBE, without dispersion, has the opposite sign to r²SCAN+rVV10.", "zero_point_term_to_add_eV": {"r²SCAN+rVV10": 0.02}}, {"quantity": "reaction energy", "definition": "The energy of the path's end less that of the reactants apart. It's negative where the step releases energy. The product is the minimum in which this path ends, and may not be the lowest.", "eV": {"r²SCAN+rVV10": -1.93, "HSE06-D3(BJ)": -2.04, "rev-vdW-DF2": -1.89, "RPBE": -1.31}, "agreement": "The slab's 3 methods with dispersion agree on the sign, and span 0.15 eV, or 8% of r²SCAN+rVV10's value. RPBE, without dispersion, has the same sign as r²SCAN+rVV10.", "zero_point_term_to_add_eV": {"r²SCAN+rVV10": 0.03}}], "rate_constants": {"about": "log₁₀ of rates in s⁻¹ over one saddle at one site, by harmonic transition-state theory. Each takes its method's energies, and r²SCAN+rVV10's quantum vibrations of the atoms that the zero-point terms cover, with those under 50 cm⁻¹ raised to that. The spread is that of the methods with dispersion. It isn't the whole error, since tunnelling, other paths, anharmonic motion and the other atoms' entropy are left out. None is given where a barrier is too low for the theory, or from a molecule that the method binds by under 3kT. They haven't been checked against measurements, and aren't rates of growth or etching.", "tables": [{"of": "From the gas over the saddle. It's for a free site and an ideal gas at 1 Torr, and holds while adsorbed molecules mostly desorb again. None is given where they would mostly fill the site.", "rates": [{"celsius": 400, "log10_per_second": {"r²SCAN+rVV10": 1.5, "HSE06-D3(BJ)": 2.4, "rev-vdW-DF2": 1.4, "RPBE": -3.5}, "spread_in_decades": 1.0}, {"celsius": 600, "log10_per_second": {"r²SCAN+rVV10": 1.7, "HSE06-D3(BJ)": 2.4, "rev-vdW-DF2": 1.6, "RPBE": -2.2}, "spread_in_decades": 0.8}, {"celsius": 800, "log10_per_second": {"r²SCAN+rVV10": 1.9, "HSE06-D3(BJ)": 2.4, "rev-vdW-DF2": 1.8, "RPBE": -1.3}, "spread_in_decades": 0.6}, {"celsius": 1000, "log10_per_second": {"r²SCAN+rVV10": 2.0, "HSE06-D3(BJ)": 2.5, "rev-vdW-DF2": 1.9, "RPBE": -0.6}, "spread_in_decades": 0.6}]}, {"of": "From the adsorbed complex over the saddle. The molecule can desorb instead, so this doesn't rank gases by how readily they react.", "rates": [{"celsius": 400, "log10_per_second": {"r²SCAN+rVV10": 9.2, "HSE06-D3(BJ)": 8.7, "rev-vdW-DF2": 9.3, "RPBE": null}, "spread_in_decades": 0.6}, {"celsius": 600, "log10_per_second": {"r²SCAN+rVV10": 10.0, "HSE06-D3(BJ)": 9.6, "rev-vdW-DF2": 10.0, "RPBE": null}, "spread_in_decades": 0.4}, {"celsius": 800, "log10_per_second": {"r²SCAN+rVV10": 10.5, "HSE06-D3(BJ)": 10.2, "rev-vdW-DF2": 10.5, "RPBE": null}, "spread_in_decades": 0.3}, {"celsius": 1000, "log10_per_second": {"r²SCAN+rVV10": 10.8, "HSE06-D3(BJ)": 10.6, "rev-vdW-DF2": 10.9, "RPBE": null}, "spread_in_decades": 0.3}]}, {"of": "Backwards from the path's end over the saddle.", "rates": [{"celsius": 400, "log10_per_second": {"r²SCAN+rVV10": -2.6, "HSE06-D3(BJ)": -2.6, "rev-vdW-DF2": -2.5, "RPBE": -3.0}, "spread_in_decades": 0.1}, {"celsius": 600, "log10_per_second": {"r²SCAN+rVV10": 0.7, "HSE06-D3(BJ)": 0.7, "rev-vdW-DF2": 0.8, "RPBE": 0.4}, "spread_in_decades": 0.1}, {"celsius": 800, "log10_per_second": {"r²SCAN+rVV10": 2.8, "HSE06-D3(BJ)": 2.8, "rev-vdW-DF2": 2.8, "RPBE": 2.5}, "spread_in_decades": 0.0}, {"celsius": 1000, "log10_per_second": {"r²SCAN+rVV10": 4.2, "HSE06-D3(BJ)": 4.2, "rev-vdW-DF2": 4.2, "RPBE": 4.0}, "spread_in_decades": 0.0}]}]}, "notes": ["A separate search over sites and conformers found no product of this equation alone that lies more than 0.05 eV below this path's.", "HSE06-D3(BJ)'s values are less sure, since the program warned of the adsorbed complex (dispersion reference change)."], "states": {"about": "All of these are r²SCAN+rVV10's, unless a key names another method. An atom's number is its place in the cell, and a bonded neighbour is any atom within about 1.3 times the sum of the covalent radii, which at a saddle can be a mere contact. Energies count from the surface before the step, with any arriving gas far away. An imaginary wavenumber is from DFT's curvature along a direction that the optimiser's model gave, so its size is a lower limit. Stiff vibrations are the harmonic ones above 1300 cm⁻¹, of the atoms around the reacting bonds alone. Bader's charges are left out where their basins were doubtful, and on a slab with covalent bonds between like atoms, where their signs can mislead. Löwdin's are on another scale, and are too positive by the electrons that their orbitals miss, as their mean shows. Atoms' moments are Hirshfeld's. A slab's gap and edges are those of the whole thin slab at its k-points, surface states and underside included, so they aren't the material's own. Those points omit Γ, so they can overstate even the slab's gap, and serve only to compare states. Where a molecule has no bound empty level, its LUMO is a state of its box. The dipole is the whole cell's, and is positive where its positive end is on top.", "in_order": [{"state": "the surface before the step", "is": "a minimum", "bonded_neighbours_Å": {"Si11": "Ga23 2.32, Si27 2.33, Si12 2.34", "Si12": "Si28 2.33, Si11 2.34, Si24 2.34"}, "loewdin_charges_e": {"Si11": 0.19, "Si12": 0.04, "mean of all atoms": 0.04}, "moments_muB": {"cell": 1.0, "Si12": 0.53}, "gap_eV": {"r²SCAN+rVV10": 0.85, "HSE06-D3(BJ)": 1.17}, "band_edges_from_the_vacuum_eV": {"r²SCAN+rVV10": {"highest_filled": -5.12, "lowest_empty": -4.27}, "HSE06-D3(BJ)": {"highest_filled": -5.29, "lowest_empty": -4.12}}, "dipole_e_Å": 0.23}, {"state": "the arriving gas", "is": "a molecule of Si₂H₆", "lengths_Å": {"Si159–Si160": 2.34}, "stiff_vibrations_per_cm": [2209, 2214, 2215, 2216, 2224, 2225], "bonded_neighbours_Å": {"Si159": "H164 1.48, H165 1.48, H166 1.48, Si160 2.34", "Si160": "H163 1.48, H162 1.48, H161 1.48, Si159 2.34"}, "loewdin_charges_e": {"Si159": 0.4, "Si160": 0.4, "mean of all atoms": 0.05}, "homo_lumo_gap_eV": {"r²SCAN+rVV10": 7.19, "HSE06-D3(BJ)": 7.45}}, {"state": "the adsorbed complex", "is": "a minimum off the path, the lowest that was found with the gas whole, which may lie at another site", "energy_eV": -0.46, "lengths_Å": {"Si159–Si160": 2.33, "H161–Si11": 1.87, "Si160–Si11": 3.09}, "stiff_vibrations_per_cm": [1821, 2205, 2217, 2228, 2234, 2244], "bonded_neighbours_Å": {"Si11": "H161 1.87, Si27 2.33, Si12 2.37, Ga23 2.36", "Si159": "H164 1.48, H165 1.48, H166 1.48, Si160 2.33", "Si160": "H162 1.48, H163 1.49, H161 1.55, Si159 2.33", "H161": "Si160 1.55, Si11 1.87"}, "loewdin_charges_e": {"Si11": 0.21, "Si159": 0.41, "Si160": 0.48, "H161": -0.08, "mean of all atoms": 0.04}, "moments_muB": {"cell": 1.0, "Si12": 0.57}, "gap_eV": {"r²SCAN+rVV10": 1.03, "HSE06-D3(BJ)": 1.36}, "dipole_e_Å": 0.57, "other_bonds_since_the_reactants": "Si11–H161 formed"}, {"state": "the path's start", "is": "a minimum", "energy_eV": -0.4, "lengths_Å": {"Si159–Si11": 3.04, "Si160–Si12": 3.72, "Si159–Si160": 2.34}, "other_bonds_since_the_reactants": "Si11–H166 formed"}, {"state": "the saddle", "is": "a saddle", "energy_eV": 0.04, "lengths_Å": {"Si159–Si11": 2.88, "Si160–Si12": 2.54, "Si159–Si160": 2.43}, "angles_deg": {"Si160–Si159–Si11": 98, "Si159–Si160–Si12": 77}, "imaginary_wavenumber_per_cm": 213, "stiff_vibrations_per_cm": [1542, 1966, 2048, 2141, 2228, 2235], "bonded_neighbours_Å": {"Si11": "H166 1.71, Si27 2.34, Si12 2.38, Si159 2.88, Ga23 2.38", "Si12": "Si28 2.34, Si24 2.36, Si11 2.38, Si160 2.54", "Si159": "H165 1.48, H164 1.50, H166 1.61, Si160 2.43, Si11 2.88", "Si160": "H162 1.48, H163 1.51, H161 1.52, Si159 2.43, Si12 2.54"}, "loewdin_charges_e": {"Si11": 0.2, "Si12": 0.04, "Si159": 0.5, "Si160": 0.36, "mean of all atoms": 0.04}, "moments_muB": {"cell": 1.0, "Si12": 0.22, "Si159": 0.22, "Si160": 0.12}, "gap_eV": {"r²SCAN+rVV10": 0.76, "HSE06-D3(BJ)": 1.11}, "dipole_e_Å": 0.48, "other_bonds_since_the_reactants": "Si11–H166 formed"}, {"state": "the path's end", "is": "a minimum", "energy_eV": -1.93, "lengths_Å": {"Si159–Si11": 2.34, "Si160–Si12": 2.34, "Si159–Si160": 4.09}, "stiff_vibrations_per_cm": [2193, 2199, 2201, 2205, 2209, 2212], "bonded_neighbours_Å": {"Si11": "Si159 2.34, Si27 2.34, Si12 2.40, Ga23 2.40", "Si12": "Si160 2.34, Si28 2.35, Si24 2.36, Si11 2.40", "Si159": "H164 1.49, H165 1.49, H166 1.49, Si11 2.34", "Si160": "H161 1.49, H163 1.49, H162 1.49, Si12 2.34"}, "loewdin_charges_e": {"Si11": -0.01, "Si12": 0.02, "Si159": 0.41, "Si160": 0.4, "mean of all atoms": 0.04}, "moments_muB": {"cell": 1.0, "Si39": 0.24, "Ga23": 0.17}, "gap_eV": {"r²SCAN+rVV10": 0.33, "HSE06-D3(BJ)": 0.67}, "dipole_e_Å": 0.08}]}, "structures": {"about": "Positions in Å of the reacting groups and the atoms that hold them, with the vacuum along +z. The slab is periodic in its plane, so two bonded atoms may be printed a cell apart. The minima and saddles are r²SCAN+rVV10's.", "the path's start": "Si11 8.50 7.67 14.75; Si12 10.86 7.69 14.91; Ga23 7.67 5.62 13.90; Si24 11.45 5.72 13.78; Si27 7.80 9.66 13.74; Si28 11.46 9.63 13.75; Si159 8.79 8.42 17.68; Si160 10.09 6.61 18.38; H161 9.64 6.22 19.75; H162 9.85 5.48 17.45; H163 11.52 6.97 18.41; H164 7.69 8.80 18.60; H165 9.54 9.63 17.27; H166 7.97 7.94 16.44", "the saddle": "Si11 8.47 7.68 14.78; Si12 10.85 7.69 14.88; Ga23 7.69 5.63 13.87; Si24 11.44 5.71 13.75; Si27 7.79 9.67 13.76; Si28 11.45 9.64 13.74; Si159 9.28 8.31 17.47; Si160 11.58 7.54 17.32; H161 11.62 8.30 18.63; H162 11.55 6.10 17.64; H163 12.96 7.92 16.82; H164 8.56 8.03 18.75; H165 9.28 9.78 17.24; H166 8.14 7.79 16.45", "the path's end": "Si11 8.47 7.74 15.01; Si12 10.86 7.71 15.01; Ga23 7.71 5.75 13.92; Si24 11.44 5.76 13.80; Si27 7.83 9.62 13.77; Si28 11.45 9.62 13.76; Si159 7.64 7.88 17.20; Si160 11.73 7.69 17.17; H161 11.42 8.96 17.87; H162 11.13 6.57 17.94; H163 13.20 7.50 17.14; H164 7.91 6.62 17.94; H165 8.26 9.01 17.94; H166 6.17 8.10 17.16"}, "run_times": ["relaxations with the learned potential PET-MAD and D3(BJ) (158 atoms): 66 s on 8 vCPUs (AMD EPYC).", "search for the step's paths with the learned potential PET-MAD and D3(BJ) (166 atoms): 5,822 s on 16 vCPUs (AMD EPYC).", "r²SCAN+rVV10 relaxation in our DFT code, with the learned potential PET-MAD choosing the steps, 6 runs (158 to 166 atoms): 257 to 626 s each on 16 vCPUs (AMD EPYC, Intel Xeon).", "r²SCAN+rVV10 single point in our DFT code, with a search for lower electronic states, 9 runs (158 to 166 atoms): 253 to 1,038 s each on 16 vCPUs (AMD EPYC, Intel Xeon).", "r²SCAN+rVV10 relaxation of a molecule in our DFT code, with the learned potential PET-MAD choosing the steps (8 atoms): 16 s on 8 vCPUs (AMD EPYC).", "r²SCAN+rVV10 single point of a molecule in our DFT code, with a search for lower electronic states (8 atoms): 25 s on 8 vCPUs (AMD EPYC).", "r²SCAN+rVV10 search for saddles and their ends in our DFT code, with the learned potential PET-MAD choosing the steps (166 atoms): 4,589 s on 16 vCPUs (AMD EPYC).", "rev-vdW-DF2 single point of a molecule in our DFT code, with a search for lower electronic states (8 atoms): 11 s on 8 vCPUs (AMD EPYC).", "RPBE single point of a molecule in our DFT code, with a search for lower electronic states (8 atoms): 6 s on 8 vCPUs (AMD EPYC).", "HSE06-D3(BJ) single point of a molecule in our DFT code, with a search for lower electronic states (8 atoms): 13 s on 8 vCPUs (AMD EPYC).", "rev-vdW-DF2 single point in our DFT code, with a search for lower electronic states (158 atoms): 162 s on 16 vCPUs (AMD EPYC).", "RPBE single point in our DFT code, with a search for lower electronic states (158 atoms): 88 s on 16 vCPUs (AMD EPYC).", "HSE06-D3(BJ) single point in our DFT code, with a search for lower electronic states (158 atoms): 20 s on one H200.", "rev-vdW-DF2 single points on 3 structures in our DFT code, with a search for lower electronic states (166 atoms): 536 s on 16 vCPUs (AMD EPYC).", "RPBE single points on 3 structures in our DFT code, with a search for lower electronic states (166 atoms): 495 s on 16 vCPUs (AMD EPYC).", "HSE06-D3(BJ) single points on 3 structures in our DFT code, with a search for lower electronic states (166 atoms): 70 s on one H200.", "r²SCAN+rVV10 force constants by finite differences in our DFT code, 4 runs (158 to 166 atoms): 1,241 to 3,267 s each on 16 vCPUs (AMD EPYC).", "r²SCAN+rVV10 force constants by finite differences in our DFT code (8 atoms): 80 s on 8 vCPUs (AMD EPYC).", "search for the lowest product with the learned potential PET-MAD and D3(BJ) (166 atoms): 481 s on 16 vCPUs (AMD EPYC)."]}